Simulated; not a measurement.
{"material": "amorphous SiO₂/largely crystalline HfO₂ with an oxide layer of 75% Zr and 25% Sn", "family": "dipole layers between amorphous silica and largely crystalline hafnia", "design": {"dopant": "Zr", "codopant": "Sn", "share": 25}, "added_cations_1e14_per_cm2": {"Sn": 1.81, "Zr": 5.44}, "method": "Learned potentials made this structure. NEP89 quenched the two films, and PET-MAD relaxed them, and then, with every mass set to 25 u, melted the middle of the stack at 5000 K, held it at 3200 K for 4.5 ps, cooled it to 1400 K in 9 ps and then to 100 K, and relaxed it. r²SCAN at 500 eV (PAW, Γ point, dipole correction) then relaxed it for up to 12 steps, towards 0.12 eV/Å. Atoms tagged 0 stayed where the potentials put them, and those tagged 2 moved as one body. The undoped stacks' and crystalline oxides' values were calculated beforehand in the DFT code, with the same PAW files. A threshold shift is the vacuum step of a blank, which is the same stack with a layer of HfO₂, less this stack's.", "check_against_measurements": "This method missed its check: for six elements, differences between mean shifts were 0.32 V off, where 0.25 was allowed and predicting no change gives 0.44. That supports a large change's direction, and not its size. The other quantities are unchecked. No measured shift was compared for Sn. No measured shift was compared for Zr.", "limits": "There is no silicon channel, gate metal or fixed charge, and the layer was put at the interface by hand. The potentials have no explicit long-range electrostatics. PET-MAD's energies favour large dipoles more than r²SCAN's do, so it probably exaggerates differences between layers. The slab's free faces can set its gap. The melt's height is fixed by an assumed volume for each oxide, which the added thickness mostly repeats.", "note": "This is one small glass. Its step scatters from glass to glass by 0.6 to 1.2 V, depending on the layer, so only the mean of many is a prediction. A state's shares are as the DFT code divides it among the atoms, and another division would give other shares.", "zero_of_the_shifts": "The blank only adds HfO₂ to HfO₂, which should shift nothing, yet its vacuum step lies 0.26 ± 0.05 V from that of the stack with no layer, for an unknown cause. So the zero of these shifts is unsure by about that much, and those from the blank were mostly more negative than the measured ones. This layer's mean shift is negative from the blank and positive from the stack with no layer, so the calculation doesn't show which way it moves a threshold.", "threshold_shift_of_all_cells_V": {"mean": -0.15, "standard_error": 0.069, "cells": 124, "mean_from_the_stack_with_no_layer": 0.107}, "left_out_of_the_mean_because": "the gap was under 0.2 eV", "r2SCAN": {"vacuum_step_hafnia_less_silica_eV": -1.009, "slab_gap_eV": 0.008, "highest_filled_state_shares": {"O": 0.58, "Si": 0.03, "Hf": 0.0, "Sn": 0.39, "Zr": 0.0}, "lowest_empty_state_shares": {"O": 0.96, "Si": 0.01, "Hf": 0.03, "Sn": 0.0, "Zr": 0.0}, "threshold_shift_V": -0.33, "largest_force_left_eV_per_angstrom": 0.108, "dopants": {"Sn": {"effective_coordination_number": 3.84, "oxygen_bond_angstrom": 2.058, "share_of_its_oxygens_on_Si": 0.88, "share_of_its_oxygens_on_Hf": 0.12}, "Zr": {"effective_coordination_number": 5.29, "oxygen_bond_angstrom": 2.083, "share_of_its_oxygens_on_Si": 0.61, "share_of_its_oxygens_on_Hf": 0.43}}, "Si_O_Si_bridges": 37, "oxygens_on_one_Si": 22, "O_O_bonds": 0}, "structure_from_the_learned_potentials": {"cell_angstrom": [10.5, 10.5, 30.0], "elements": "O Si O O O O Si O O O Si O O O Si O O Si O Si O Si O O O Si O Si Si O Si Si O O O O Si O O O O O Si O O O O O Si Si Si Si O O O O O O O O Si O O Si Si Si O O Si O Si O Hf O O O Hf Hf Hf O O O Hf Hf O O O Hf Hf O O Hf O O O O Hf O O Hf Hf Hf O O O O O O Hf O Hf O O O O O Hf O Hf Hf O Hf O Hf O O O O O O Hf O Hf O O O O O Hf Hf O O O O Sn Sn O O O Zr O Zr O Zr O O O O O O O Zr O Zr O Zr O O", "tags": "101011110110010110111010100010111101110000100001001010100100000101101100222222211122122112121111122112221122211121212121212121212211221212111211111111111111111111111111", "positions_angstrom": [[0.257, 2.416, 16.598], [9.276, 6.598, 9.16], [7.891, 9.903, 13.917], [2.996, 5.014, 5.443], [4.028, 6.963, 14.881], [6.151, 9.801, 10.131], [9.144, 5.416, 11.882], [1.141, 6.695, 14.981], [1.563, 6.036, 7.174], [8.7, 6.355, 10.628], [8.742, 0.552, 13.109], [9.256, 2.443, 7.728], [2.486, 1.594, 9.168], [6.867, 5.802, 20.54], [8.118, 1.306, 7.617], [8.248, 0.376, 11.479], [3.73, 5.952, 12.205], [5.619, 5.34, 8.714], [0.098, 0.244, 9.504], [1.404, 0.927, 10.151], [7.937, 4.896, 12.758], [3.418, 9.474, 7.697], [4.259, 3.488, 11.806], [8.483, 7.932, 8.642], [1.844, 10.281, 11.236], [4.455, 5.193, 6.146], [5.246, 6.572, 5.784], [1.819, 4.564, 6.511], [5.01, 2.264, 12.505], [4.248, 5.209, 7.804], [7.1, 2.807, 17.572], [0.775, 3.641, 10.622], [2.3, 4.017, 13.542], [9.884, 4.138, 11.224], [0.328, 7.123, 9.107], [4.509, 7.645, 10.285], [10.256, 6.165, 14.358], [2.013, 4.586, 10.956], [0.644, 3.569, 9.015], [4.739, 2.2, 7.86], [10.146, 8.079, 6.733], [4.772, 8.794, 7.122], [4.646, 9.24, 10.461], [6.522, 4.073, 8.195], [7.016, 1.912, 6.583], [3.622, 9.763, 9.3], [6.17, 6.789, 8.242], [5.988, 1.645, 11.375], [5.922, 2.996, 7.104], [5.887, 7.631, 6.869], [6.939, 0.668, 10.496], [8.675, 8.676, 7.216], [10.324, 0.091, 13.026], [8.685, 10.321, 7.265], [1.046, 2.15, 11.2], [0.257, 4.085, 6.408], [2.465, 3.141, 7.032], [6.579, 3.985, 18.671], [2.119, 8.528, 7.55], [7.323, 1.287, 9.032], [10.026, 3.853, 7.861], [3.101, 0.407, 6.964], [5.366, 3.873, 5.844], [5.001, 6.558, 11.394], [0.922, 7.451, 7.613], [5.463, 6.408, 15.54], [5.792, 2.635, 13.918], [9.201, 5.213, 8.262], [3.044, 4.496, 12.213], [5.58, 5.401, 10.336], [3.167, 1.871, 7.712], [7.318, 8.254, 6.379], [9.674, 2.371, 23.027], [8.319, 9.375, 24.488], [3.068, 5.871, 24.497], [8.318, 5.871, 24.489], [9.686, 5.87, 23.02], [7.017, 4.119, 24.126], [9.686, 9.372, 23.019], [1.235, 3.893, 19.445], [2.279, 1.234, 19.224], [4.256, 9.152, 20.948], [1.772, 7.621, 24.127], [7.023, 7.622, 24.119], [1.633, 6.084, 20.627], [8.26, 0.635, 22.537], [5.869, 2.373, 24.555], [7.962, 4.127, 20.364], [2.793, 7.696, 20.445], [3.01, 4.114, 22.546], [9.147, 4.357, 18.831], [1.764, 0.623, 24.134], [7.143, 2.355, 20.859], [3.976, 7.62, 18.836], [5.638, 2.315, 16.958], [4.985, 10.279, 15.108], [0.818, 0.473, 20.467], [0.616, 2.371, 24.557], [5.539, 4.119, 22.742], [2.526, 6.48, 16.366], [2.822, 4.291, 20.473], [4.434, 5.872, 23.025], [0.29, 4.119, 22.744], [5.878, 5.876, 24.547], [1.469, 9.059, 19.885], [9.858, 1.969, 20.852], [3.022, 7.624, 22.543], [5.538, 0.625, 22.743], [4.422, 2.373, 23.034], [8.514, 2.027, 13.65], [8.177, 0.833, 20.253], [4.21, 5.9, 20.836], [5.879, 9.37, 24.549], [10.415, 0.298, 18.687], [5.549, 7.623, 22.731], [6.593, 7.51, 18.81], [7.017, 0.624, 24.126], [3.937, 4.231, 18.798], [4.433, 9.373, 23.027], [5.392, 9.104, 19.339], [3.06, 2.374, 24.515], [8.032, 7.529, 20.343], [8.261, 4.112, 22.538], [0.134, 5.549, 19.255], [0.627, 5.875, 24.551], [9.411, 5.787, 20.96], [3.068, 9.374, 24.499], [8.982, 6.926, 14.958], [0.29, 0.626, 22.744], [3.009, 0.635, 22.548], [1.411, 1.028, 17.286], [5.146, 0.379, 18.691], [1.765, 4.118, 24.133], [8.31, 2.373, 24.506], [10.222, 6.31, 12.728], [0.301, 7.622, 22.734], [6.254, 7.876, 15.399], [8.274, 7.624, 22.533], [4.2, 2.086, 18.8], [0.153, 8.799, 18.075], [9.659, 9.676, 20.946], [0.626, 9.369, 24.55], [2.663, 9.137, 13.961], [7.137, 9.468, 20.349], [8.103, 8.592, 15.363], [10.223, 9.325, 11.01], [6.266, 5.199, 14.933], [1.458, 9.599, 16.813], [9.065, 9.17, 16.901], [2.002, 0.256, 13.264], [3.837, 1.358, 13.179], [1.156, 3.454, 15.204], [4.371, 9.626, 11.993], [4.423, 1.578, 15.341], [7.82, 1.622, 18.416], [9.999, 4.563, 14.668], [3.242, 1.857, 17.008], [4.819, 6.057, 16.989], [5.774, 7.371, 12.555], [2.254, 4.603, 16.367], [9.466, 7.404, 19.024], [4.645, 8.705, 13.794], [4.01, 2.576, 20.819], [7.63, 3.755, 14.402], [7.925, 3.372, 16.323], [5.354, 5.758, 19.006], [1.226, 6.884, 17.886], [2.026, 1.475, 14.922]]}, "structure_after_r2SCAN": {"cell_angstrom": [10.5, 10.5, 30.0], "elements": "O Si O O O O Si O O O Si O O O Si O O Si O Si O Si O O O Si O Si Si O Si Si O O O O Si O O O O O Si O O O O O Si Si Si Si O O O O O O O O Si O O Si Si Si O O Si O Si O Hf O O O Hf Hf Hf O O O Hf Hf O O O Hf Hf O O Hf O O O O Hf O O Hf Hf Hf O O O O O O Hf O Hf O O O O O Hf O Hf Hf O Hf O Hf O O O O O O Hf O Hf O O O O O Hf Hf O O O O Sn Sn O O O Zr O Zr O Zr O O O O O O O Zr O Zr O Zr O O", "tags": "101011110110010110111010100010111101110000100001001010100100000101101100222222211122122112121111122112221122211121212121212121212211221212111211111111111111111111111111", "positions_angstrom": [[0.137, 2.086, 16.295], [9.276, 6.598, 9.16], [7.976, 9.728, 13.944], [2.996, 5.014, 5.443], [4.023, 6.691, 14.899], [6.069, 9.803, 10.228], [9.124, 5.411, 11.896], [1.204, 6.355, 15.012], [1.563, 6.036, 7.174], [8.719, 6.372, 10.638], [8.773, 0.352, 13.071], [9.256, 2.443, 7.728], [2.486, 1.594, 9.168], [6.735, 5.28, 20.408], [8.118, 1.306, 7.617], [8.233, 0.201, 11.435], [3.715, 5.986, 12.195], [5.619, 5.34, 8.714], [-0.044, 0.357, 9.409], [1.318, 0.955, 10.054], [7.898, 4.729, 12.625], [3.418, 9.474, 7.697], [4.381, 3.546, 11.888], [8.483, 7.932, 8.642], [1.691, 10.167, 11.009], [4.455, 5.193, 6.146], [5.246, 6.572, 5.784], [1.819, 4.564, 6.511], [5.095, 2.261, 12.502], [4.248, 5.209, 7.804], [6.929, 2.396, 17.413], [0.849, 3.646, 10.61], [2.231, 4.003, 13.424], [10.041, 4.233, 11.286], [0.328, 7.123, 9.107], [4.496, 7.618, 10.258], [10.232, 6.038, 14.453], [2.174, 4.503, 10.836], [0.644, 3.569, 9.015], [4.739, 2.2, 7.86], [10.146, 8.079, 6.733], [4.772, 8.794, 7.122], [4.569, 9.207, 10.482], [6.522, 4.073, 8.195], [7.016, 1.912, 6.583], [3.622, 9.763, 9.3], [6.17, 6.789, 8.242], [6.093, 1.687, 11.37], [5.922, 2.996, 7.104], [5.887, 7.631, 6.869], [6.928, 0.643, 10.478], [8.675, 8.676, 7.216], [10.326, -0.162, 12.816], [8.685, 10.321, 7.265], [1.028, 2.122, 11.17], [0.257, 4.085, 6.408], [2.465, 3.141, 7.032], [6.572, 3.612, 18.494], [2.119, 8.528, 7.55], [7.323, 1.287, 9.032], [10.026, 3.853, 7.861], [3.101, 0.407, 6.964], [5.366, 3.873, 5.844], [5.003, 6.537, 11.359], [0.922, 7.451, 7.613], [5.483, 6.152, 15.514], [5.832, 2.506, 13.947], [9.201, 5.213, 8.262], [3.092, 4.494, 12.179], [5.587, 5.384, 10.334], [3.167, 1.871, 7.712], [7.318, 8.254, 6.379], [9.483, 1.851, 22.848], [8.128, 8.854, 24.308], [2.877, 5.35, 24.318], [8.127, 5.35, 24.31], [9.496, 5.349, 22.841], [6.826, 3.598, 23.947], [9.495, 8.852, 22.839], [1.183, 3.469, 19.061], [2.074, 0.806, 19.167], [4.08, 8.605, 20.734], [1.581, 7.1, 23.948], [6.832, 7.101, 23.939], [1.458, 5.547, 20.484], [8.069, 0.114, 22.358], [5.678, 1.853, 24.376], [7.878, 3.607, 20.22], [2.608, 7.18, 20.24], [2.819, 3.593, 22.367], [9.146, 3.747, 18.715], [1.573, 0.102, 23.955], [7.009, 1.805, 20.568], [3.761, 7.109, 18.571], [5.423, 1.977, 16.888], [4.939, 10.082, 14.948], [0.714, -0.01, 20.437], [0.425, 1.851, 24.377], [5.348, 3.598, 22.563], [2.57, 6.076, 16.425], [2.688, 3.78, 20.298], [4.243, 5.351, 22.845], [0.1, 3.598, 22.565], [5.688, 5.356, 24.368], [1.306, 8.616, 19.753], [9.704, 1.503, 20.732], [2.832, 7.103, 22.364], [5.347, 0.105, 22.563], [4.231, 1.852, 22.854], [8.626, 1.855, 13.542], [8.124, 0.248, 20.036], [4.023, 5.401, 20.636], [5.689, 8.849, 24.369], [10.166, -0.059, 18.698], [5.358, 7.102, 22.551], [6.426, 6.998, 18.676], [6.826, 0.104, 23.947], [3.876, 3.671, 18.665], [4.243, 8.852, 22.847], [5.225, 8.601, 19.143], [2.869, 1.854, 24.336], [7.866, 7.025, 20.188], [8.07, 3.592, 22.359], [0.017, 5.143, 19.086], [0.436, 5.354, 24.372], [9.254, 5.299, 20.761], [2.877, 8.854, 24.319], [9.121, 6.867, 15.271], [0.099, 0.105, 22.564], [2.818, 0.114, 22.369], [1.094, 0.725, 17.281], [4.958, -0.161, 18.431], [1.574, 3.598, 23.954], [8.12, 1.853, 24.327], [10.048, 6.359, 12.858], [0.11, 7.101, 22.555], [6.18, 7.678, 15.456], [8.083, 7.103, 22.354], [4.006, 1.526, 18.629], [-0.07, 8.415, 18.031], [9.49, 9.135, 20.753], [0.435, 8.848, 24.371], [2.583, 8.927, 13.953], [6.972, 8.985, 20.135], [8.008, 8.445, 15.43], [10.131, 9.414, 10.854], [6.434, 5.085, 14.859], [1.074, 9.342, 16.718], [8.682, 9.0, 17.122], [2.19, 0.027, 13.006], [3.914, 1.29, 13.029], [1.114, 3.224, 15.008], [4.095, 9.52, 12.0], [4.286, 1.351, 15.211], [7.605, 1.178, 18.256], [9.89, 4.42, 14.639], [3.012, 1.288, 16.857], [4.82, 5.552, 16.867], [5.782, 7.357, 12.517], [2.276, 4.194, 16.278], [9.269, 6.884, 18.808], [4.533, 8.442, 13.809], [3.852, 2.052, 20.646], [7.707, 3.573, 14.304], [7.782, 2.904, 16.176], [5.262, 5.253, 18.89], [1.125, 6.518, 17.832], [2.025, 1.362, 14.534]]}, "run_times": ["melt and quench of 2 cells with the learned potential PET-MAD, 64 runs (168 atoms): 4,384 to 7,392 s each on 4 vCPUs (AMD EPYC).", "r²SCAN relaxation, 128 runs (168 atoms): 112 to 1,447 s each on 16 vCPUs (AMD EPYC, Intel Xeon).", "HSE06 single point, 4 runs (168 atoms): 461 to 690 s each on 16 vCPUs (AMD EPYC, Intel Xeon)."]}